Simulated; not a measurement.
{"film": "amorphous SiO₂ with one OH group to six Si", "guest": "Zn", "method": "Plane-wave PAW DFT in our DFT code, at Γ, in fixed periodic cells with one added atom of the guest. Many starts were proposed by a learned potential, and r²SCAN found every structure here, with a cutoff of 330 eV, coarse grids and a held total spin. Energies are single points at those structures, with a free spin and the program's search for lower electronic states, in r²SCAN, r²SCAN+rVV10 and PBEsol at 570 eV, and in HSE06 and DD-PBE0 at 510 eV. (The cutoffs are smooth, and the program's warnings quote their upper ends, 10% higher.) Another method may prefer another site, spin or path than r²SCAN's. DD-PBE0 is PBE0 with 1/ε∞ of exact exchange, here 0.47. A full shell with a wide gap was tested for a magnetic state only in r²SCAN. There is no spin–orbit coupling, and no thermal or zero-point term. A cell's highest filled and lowest empty Kohn–Sham levels are given where they lie at the guest, shifted for its images, which can put them outside the gap.", "cells": "The film is modelled by 5 periodic cells, with no surface, which were chosen from 12 for a low energy and a wide gap. Each was built from chosen groups, with no dangling bond, by Wooten, Winer and Weaire's bond switching on our own rough springs, at a chosen 2.15 g/cm³, so its chemistry is assumed, and a deposited film has more defects. The learned potential PET-MAD-S 1.6 then relaxed each, with or without a brief anneal, and kept whichever of 60 or more local disturbances lowered it, and r²SCAN+rVV10 relaxed it to zero stress. This record uses 3 of them.", "check_against_measurements": "We found no measured energy of solution or charge level to check these against. Ten ions' bonds in silica, two silicate glasses and As₂Se₃ were a mean of 3.7% from those in X-ray absorption, and mostly too long, which missed our mark of 3%. The measured ions have compensating charges nearby, which these lack, and six are in a glass of another composition.", "known_errors": "Cells scatter by a median 0.14 eV, and in 10 trials another seed's first search moved the stablest energy by a mean of 0.15 eV (each about 6% of a typical one), and at worst by 0.65 eV. In cells four times as large, 9 energies at charge +1 moved by a mean of 0.02 eV (about 1%), 16 at +2 by 0.10 eV (2%), and 10 at higher charges by 0.25 eV (5%), and at worst by 0.53 eV. About a tenth of charged sites have a potential that is centred away from the guest, and can be further off. VASP's r²SCAN, at the same structures, differed from 21 energies of solution by a mean of 0.04 eV (1.5%). A search twice as hard found a site over 0.1 eV lower for 16 of 81 charges, and ended that much higher for 3. Real films have rarer and deeper sites, and other defects, than a few small cells do, and their density may differ.", "film_alone": {"atoms_in_a_cell": {"Si": 36, "O": 75, "H": 6}, "density_g_per_cm3": 2.2, "r²SCAN_permittivity_at_Γ_as_a_median_of_three_cells": {"static": 3.94, "optical": 2.13}, "gap_at_Γ_eV": {"r²SCAN": 6.36, "r²SCAN+rVV10": 6.23, "PBEsol": 5.64, "HSE06": 7.5, "DD-PBE0": 10.59}}, "definitions": "An energy of solution is that of moving one atom from its own crystal (hcp Zn, relaxed in each semilocal method on a dense mesh), or from the vacuum, to the lowest site found in a cell. Any electrons go to or from the middle of that method's gap. A real contact sets another Fermi level, and each eV higher adds the charge × 1 eV, so a negative energy needn't mean that the metal dissolves. A charge is the whole cell's, and needn't be the guest's oxidation state. Its images are corrected by Kumagai and Oba's scheme. Charges from 0 to +2 were tried. A learned potential relaxed over 100 starts in a cell, in its voids and its bonds, and at each charge r²SCAN relaxed the lowest few and some others. The guest replaces no atom, so a slow reaction with the film could end lower. A charge has values only if r²SCAN leaves no loose electron, hole or spin in the film in at least half of the cells, though the film's own bonds may take up or give a pair of electrons. A level under 0 or over the gap lies in a band. Two of the film's atoms count as bonded up to 0.33 Å over their covalent radii's sum, unless both are Si, Ge, B or P and they share two or more N, O or C neighbours. A bond is listed as broken or made only if their distance also changes by over 0.5 Å, and a metal's contacts with metals, Si or Ge aren't listed.", "stablest_charge_at_mid-gap": {"r²SCAN": "0", "r²SCAN+rVV10": "0", "PBEsol": "0", "HSE06": "0", "DD-PBE0": "+2"}, "its_mean_energy_of_solution_eV": {"from_its_crystal": {"r²SCAN": 0.54, "r²SCAN+rVV10": 0.51, "PBEsol": 0.9}, "from_the_free_atom": {"r²SCAN": -0.94, "r²SCAN+rVV10": -1.17, "PBEsol": -0.68, "HSE06": -0.49, "DD-PBE0": -0.89}}, "mean_charge_levels_over_the_valence_edge_eV": {"r²SCAN": {"+2/0": 2.44}, "r²SCAN+rVV10": {"+2/0": 2.45}, "PBEsol": {"+2/0": 2.2}, "HSE06": {"+2/0": 3.4}, "DD-PBE0": {"+2/0": 5.42}}, "methods_agree_on": {"the_stablest_charge": false, "the_sign_from_its_crystal": true, "the_sign_from_the_free_atom": true}, "by_charge": {"0": {"mean_from_its_crystal_eV": {"r²SCAN": 0.54, "r²SCAN+rVV10": 0.51, "PBEsol": 0.9}, "mean_from_the_free_atom_eV": {"r²SCAN": -0.94, "r²SCAN+rVV10": -1.17, "PBEsol": -0.68, "HSE06": -0.49, "DD-PBE0": -0.63}, "r²SCAN_lowest_sites": {"cell 1": {"from_its_crystal_eV": 0.55, "film's_bonds_changed": {"broken": {"O–H": 1}}, "neighbours_Å": "H 1.49, O 1.82, O 2.28", "guest's_Bader_charge_e": 1.04, "cell's_moment_μB": 0, "highest_filled_level": {"over_the_film's_valence_edge_eV": 0.94, "share_on_the_guest": 0.22}, "atoms_within_3.6_Å_of_the_guest_xyz": "H -1.07 0.22 -1.01; O 1.49 0.27 1.01; O -0.67 -1.52 1.55; H -0.28 -1.04 2.31; O 1.10 -2.11 -1.34; O -2.42 0.85 1.79; Si 2.71 -0.57 1.56; O 0.66 3.06 -1.16; H -2.35 1.82 1.87; O 2.93 -1.89 0.59; Si 2.71 -2.03 -1.01; O -1.44 -2.83 -1.58; Si -2.14 -2.16 1.92"}, "cell 2": {"from_its_crystal_eV": 0.58, "film's_bonds_changed": {"broken": {"O–H": 1}}, "neighbours_Å": "H 1.48, O 1.77", "guest's_Bader_charge_e": 0.98, "cell's_moment_μB": 0, "highest_filled_level": {"over_the_film's_valence_edge_eV": 0.32, "share_on_the_guest": 0.06}, "atoms_within_3.6_Å_of_the_guest_xyz": "H -0.66 1.31 0.22; O 0.84 -1.53 -0.32; O -1.41 -1.77 1.90; Si 1.09 -3.01 0.21; O -2.35 -2.56 -0.53"}, "cell 3": {"from_its_crystal_eV": 0.48, "film's_bonds_changed": {"broken": {"O–H": 1}}, "neighbours_Å": "H 1.48, O 1.79", "guest's_Bader_charge_e": 1.01, "cell's_moment_μB": 0, "highest_filled_level": {"over_the_film's_valence_edge_eV": 0.4, "share_on_the_guest": 0.07}, "atoms_within_3.6_Å_of_the_guest_xyz": "H 0.82 1.06 -0.62; O -1.07 -1.23 0.73; O -0.75 -0.94 -2.51; O 0.85 -2.60 -1.36; Si -1.28 -1.69 2.23; O 2.23 0.07 2.39; O 2.97 -1.20 -0.78; O -2.73 1.90 0.10; O -0.73 -0.54 3.25; O -2.19 1.21 -2.31; Si -0.22 -2.46 -2.57"}}}, "+1": {"mean_from_its_crystal_eV": {"r²SCAN": 1.65, "r²SCAN+rVV10": 1.56, "PBEsol": 1.87}, "mean_from_the_free_atom_eV": {"r²SCAN": 0.18, "r²SCAN+rVV10": -0.13, "PBEsol": 0.29, "HSE06": 0.17, "DD-PBE0": -0.4}, "r²SCAN_lowest_sites": {"cell 1": {"from_its_crystal_eV": 1.61, "charge_correction_in_that_eV": 0.4, "film's_bonds_changed": "none", "neighbours_Å": "O 2.13, O 2.15, O 2.39", "guest's_Bader_charge_e": 0.81, "cell's_moment_μB": 1.0, "guest's_Hirshfeld_moment_μB": 0.7, "highest_filled_level": {"over_the_film's_valence_edge_eV": 1.9, "share_on_the_guest": 0.68}, "lowest_empty_level": {"over_the_film's_valence_edge_eV": 3.65, "share_on_the_guest": 0.62}, "atoms_within_3.6_Å_of_the_guest_xyz": "O -0.55 -1.19 1.69; O 1.63 0.62 1.25; O 1.19 -1.75 -1.11; H -0.22 -0.66 2.45; H 1.33 1.37 1.80; O -1.32 -2.46 -1.37; O -2.23 1.15 1.91; Si 0.17 -3.06 -1.15; Si 2.82 -1.67 -0.85; O 2.99 -1.49 0.76; Si -2.03 -1.84 2.07; Si 2.94 -0.25 1.81; O -3.18 -1.14 1.19"}, "cell 2": {"from_its_crystal_eV": 1.76, "charge_correction_in_that_eV": 0.41, "film's_bonds_changed": "none", "neighbours_Å": "O 2.10, O 2.20", "guest's_Bader_charge_e": 0.83, "cell's_moment_μB": 1.0, "guest's_Hirshfeld_moment_μB": 0.68, "highest_filled_level": {"over_the_film's_valence_edge_eV": 1.78, "share_on_the_guest": 0.66}, "lowest_empty_level": {"over_the_film's_valence_edge_eV": 3.36, "share_on_the_guest": 0.62}, "atoms_within_3.6_Å_of_the_guest_xyz": "O 1.89 -0.67 0.62; O -0.61 -1.60 -1.38; O 0.49 2.41 1.01; H 1.93 -1.37 1.30; H -1.16 -1.30 -2.11; O 2.42 0.54 -1.52; Si 3.11 -0.46 -0.47; O 0.46 -3.27 0.23; Si -0.54 -3.23 -1.02; O -2.28 -0.44 2.68"}, "cell 3": {"from_its_crystal_eV": 1.59, "charge_correction_in_that_eV": 0.41, "film's_bonds_changed": "none", "neighbours_Å": "O 2.10, O 2.22, O 2.35", "guest's_Bader_charge_e": 0.83, "cell's_moment_μB": 1.0, "guest's_Hirshfeld_moment_μB": 0.7, "highest_filled_level": {"over_the_film's_valence_edge_eV": 1.85, "share_on_the_guest": 0.68}, "lowest_empty_level": {"over_the_film's_valence_edge_eV": 3.57, "share_on_the_guest": 0.62}, "atoms_within_3.6_Å_of_the_guest_xyz": "O 1.82 -0.63 0.84; O -1.11 -1.80 -0.68; O -1.13 -1.15 1.70; H 1.96 -1.50 1.27; H -0.69 -2.37 -1.35; Si -1.67 -2.38 0.75; O 2.81 1.38 -0.42; Si 3.28 0.10 0.47; O -1.91 2.79 0.40; O 0.04 3.23 -1.21"}}}, "+2": {"mean_from_its_crystal_eV": {"r²SCAN": 2.02, "r²SCAN+rVV10": 1.85, "PBEsol": 2.14}, "mean_from_the_free_atom_eV": {"r²SCAN": 0.55, "r²SCAN+rVV10": 0.16, "PBEsol": 0.56, "HSE06": 0.21, "DD-PBE0": -0.89}, "r²SCAN_lowest_sites": {"cell 1": {"from_its_crystal_eV": 1.86, "charge_correction_in_that_eV": 1.63, "film's_bonds_changed": "none", "neighbours_Å": "O 1.98, O 2.05, O 2.06, O 2.08, O 2.19", "guest's_Bader_charge_e": 1.46, "cell's_moment_μB": 0, "atoms_within_3.6_Å_of_the_guest_xyz": "O 1.81 -0.17 0.78; O -0.74 -1.91 0.06; O 0.98 -0.04 -1.81; O -0.98 1.30 1.29; O -1.62 1.05 -1.04; H -1.13 -2.10 -0.80; H 1.74 0.52 -2.02; Si -2.37 1.41 0.40; H -0.98 1.57 2.23; O 1.57 2.41 0.70; O -1.19 -1.02 -2.60; Si 2.38 1.25 1.47; Si 0.39 -1.09 -2.98; Si 2.82 -1.46 0.39; Si -2.05 0.36 -2.48; O -3.16 0.07 0.76; O 2.14 -2.52 -0.59; Si -0.55 -3.27 1.06; O 0.70 -2.89 1.99"}, "cell 2": {"from_its_crystal_eV": 2.09, "charge_correction_in_that_eV": 1.63, "film's_bonds_changed": "none", "neighbours_Å": "O 2.08, O 2.08, O 2.09, O 2.13, O 2.18", "guest's_Bader_charge_e": 1.45, "cell's_moment_μB": 0, "lowest_empty_level": {"over_the_film's_valence_edge_eV": 3.68, "share_on_the_guest": 0.32}, "atoms_within_3.6_Å_of_the_guest_xyz": "O 0.33 1.75 1.07; O 1.62 -1.18 -0.55; O 0.30 1.26 -1.64; O -2.02 -0.38 -0.57; O -1.06 -1.11 1.56; H 2.37 -1.25 0.05; H -0.43 1.51 -2.23; Si -2.53 -1.22 0.77; O 2.47 1.67 -0.43; O 0.39 -1.44 -2.67; Si 1.92 1.56 -1.94; Si -1.10 2.64 1.36; Si 1.91 -1.24 -2.23; Si 1.84 2.49 0.81; O -2.15 1.60 2.00; Si -2.79 0.07 -2.00; O -1.60 3.10 -0.10"}, "cell 3": {"from_its_crystal_eV": 2.11, "charge_correction_in_that_eV": 1.68, "film's_bonds_changed": "none", "neighbours_Å": "O 2.01, O 2.02, O 2.02, O 2.04", "guest's_Bader_charge_e": 1.43, "cell's_moment_μB": 0, "lowest_empty_level": {"over_the_film's_valence_edge_eV": 3.4, "share_on_the_guest": 0.35}, "atoms_within_3.6_Å_of_the_guest_xyz": "O -0.36 1.77 -0.88; O 0.74 -1.41 -1.24; O 1.71 0.08 1.08; O -1.22 -1.05 1.24; H 0.11 -2.11 -1.50; H 1.82 0.84 1.67; O 0.60 2.60 1.43; Si 0.49 3.05 -0.12; Si -0.88 -0.88 2.93; Si -1.65 -2.66 0.80; Si 2.31 -1.32 -1.89; Si 2.91 -1.12 1.00; Si -1.33 2.00 -2.29; O -0.55 0.63 3.29; O -1.76 -2.84 -0.80; O -2.60 1.05 -2.06; O 3.25 -1.17 -0.59; O 2.24 0.02 -2.78; O 2.19 -2.48 1.42"}}}}, "doubts": ["Some of these results are doubtful; see the notes after them."], "notes_on_the_results": {"doubts": ["No lower charge than the stablest was tried."]}, "run_times": ["the guest's starting places, by geometry alone, 3 runs: 12 to 14 s each on 4 vCPUs (Intel Xeon).", "relaxations with a learned potential, and not DFT, 18 runs (118 atoms): 9 to 52 s each on one shared H100.", "relaxations at each charge, in r²SCAN at the searches' cutoff, in our DFT code, 3 runs (118 atoms): 1,309 to 3,369 s each on 8 vCPUs (AMD EPYC 9755, Intel Xeon).", "single points in r²SCAN, then r²SCAN+rVV10, then PBEsol, with the search for lower states, in our DFT code, 12 runs (117 to 118 atoms): 43 to 382 s each on 8 vCPUs (AMD EPYC, Intel Xeon).", "single points in HSE06, then DD-PBE0, with the search for lower states, in our DFT code, 3 runs (117 atoms): 13 to 15 s each on one H200.", "single points in HSE06, then DD-PBE0, with the search for lower states, in our DFT code, 9 runs (118 atoms): 16 to 33 s each on one H100.", "relaxations of the film with the guest taken out, in r²SCAN at the searches' cutoff, in our DFT code, 3 runs (117 atoms): 316 to 833 s each on 4 vCPUs (AMD EPYC 9755, Intel Xeon).", "single points in r²SCAN, with the search for lower states, in our DFT code, 3 runs (117 atoms): 52 to 119 s each on 8 vCPUs (AMD EPYC, Intel Xeon).", "the free atom in r²SCAN, in our DFT code (1 atoms): 19 s on 8 vCPUs (AMD EPYC).", "the free atom in r²SCAN+rVV10, in our DFT code (1 atoms): 18 s on 8 vCPUs (AMD EPYC).", "the free atom in PBEsol, in our DFT code (1 atoms): 8 s on 8 vCPUs (AMD EPYC).", "the free atom in HSE06, in our DFT code (1 atoms): 29 s on 8 vCPUs (AMD EPYC).", "the free atom in DD-PBE0, in our DFT code (1 atoms): 34 s on 8 vCPUs (AMD EPYC).", "the guest's own crystal, relaxed in r²SCAN, in our DFT code (2 atoms): 11 s on 8 vCPUs (AMD EPYC).", "the guest's own crystal, relaxed in r²SCAN+rVV10, in our DFT code (2 atoms): 12 s on 8 vCPUs (AMD EPYC).", "the guest's own crystal, relaxed in PBEsol, in our DFT code (2 atoms): 8 s on 8 vCPUs (AMD EPYC)."]}